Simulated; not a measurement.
{"material": "amorphous Si₅₀Sr₃₂Zr₁₈ oxynitride with 35% N", "family": "silicate glasses and oxynitrides", "design": {"base": "Si", "second": "Sr", "second_percent": 32, "third": "Zr", "third_percent": 18, "fourth": null, "fourth_percent": 0, "nitrogen": 35}, "nominal_atomic_percent": {"N": 20.6, "O": 38.25, "Si": 20.58, "Sr": 13.17, "Zr": 7.41}, "method": "The learned potential PET-MAD-S 1.6 cooled 6 melts of about 97 atoms (starting temperature 3900 to 4400 K) at 85 to 97 K/ps, with its pressure corrected to DFT's, to 45% of their starting temperature, and then to 300 K in a few ps. r²SCAN+rVV10 then relaxed each glass's atoms and volume at 0 K. Springs kept the hot anions from pairing. So fast a quench leaves more disorder than a real glass has, and the composition may really crystallise or unmix. VASP then calculated the cells in r²SCAN+rVV10 at one k-point, without spin. A cell counts as relaxed if no force is over 0.15 eV/Å. A learned potential proposes how the ions follow a strain or a field, and directions in which it slides are pinned. That can leave one cell's modulus a fifth too high. The moduli are Voigt's averages, an upper bound. Neighbours are counted within 1.32 times the cation's usual distance to its three nearest anions, and their means are over the cations. The mean bond length averages each kind of bond's median. The formation energy is from the elements' crystals and molecules, whose runs had their own cutoff and k-meshes, with no correction. The electrons' responses are plain r²SCAN's. The spectrum is of independent electrons on a finer mesh, with the empty bands raised by HSE06's shift. Tauc's line is fitted where α is 30,000 to 200,000 per cm, and no gap is given where it ends well below the cells' lowest transitions. The index is at 633 nm, from ε∞ in a finite field, with that spectrum's dispersion.", "check_against_measurements": {"summary": "Against measurements on dense films and bulk glasses of oxides and oxynitrides, this method's mean error, and its root-mean-square error in a change, were: density 1% low and 5% (45 cases); Young's modulus 18% low and 21% (29 cases); index 1% high and 3% (34 cases); dielectric constant κ 3% low and 37% (76 cases); Tauc gap 13% low and 23% (31 cases, and 1 with no value). Over amorphous materials of all sorts, they were 1% high and 2% for 50 bond lengths, and 1% high and 13% for 53 coordination numbers. No formation energy or thermal conductivity was compared.", "properties": {"density": {"bar": "met", "least_change_taken_as_resolved": "12%"}, "Young's modulus": {"bar": "missed, with an error in a change of 21% (23% among films), against a bar of 11% and 64% for predicting no change", "least_change_taken_as_resolved": "26%"}, "refractive index": {"bar": "missed, with an error in a change of 4.1% among films, against a bar of 3.5% and 19% for predicting no change", "least_change_taken_as_resolved": "7%"}, "dielectric constant κ": {"bar": "missed, with an error in a change of 37% (45% among films), against a bar of 15% and 90% for predicting no change", "least_change_taken_as_resolved": "45%"}, "Tauc gap": {"bar": "missed, with an error in a change of 23%, against a bar of 9% and 39% for predicting no change", "least_change_taken_as_resolved": "26%"}, "mean bond length": {"bar": "missed, with an error in a change of 2.7% among films, against a bar of 2% and 22% for predicting no change", "least_change_taken_as_resolved": "4%"}, "mean coordination number": {"bar": "missed, with an error in a change of 13% (15% among films), against a bar of 10% and 69% for predicting no change", "least_change_taken_as_resolved": "17%"}}}, "density_g_per_cm3": {"mean": 3.928, "standard_error": 0.042, "cells": 6}, "youngs_modulus_gpa": {"mean": 93.929, "standard_error": 4.118, "cells": 6}, "refractive_index": {"mean": 1.91, "standard_error": 0.009, "cells": 4}, "static_dielectric_constant": {"mean": 12.488, "standard_error": 0.239, "cells": 4}, "tauc_gap_ev": {"mean": 3.94, "standard_error": 0.117, "cells": 4}, "mean_coordination": {"mean": 5.254, "standard_error": 0.055, "cells": 6}, "mean_bond_length_angstrom": {"mean": 2.183, "standard_error": 0.011, "cells": 6}, "formation_energy_ev_per_atom": {"mean": -2.537, "standard_error": 0.011, "cells": 6}, "reuss_lower_bound_on_youngs_modulus_gpa": 84.631, "neighbours": {"N": {"Si": {"number": 1.742, "median_distance_angstrom": 1.703}, "Sr": {"number": 1.342, "median_distance_angstrom": 2.714}, "Zr": {"number": 0.825, "median_distance_angstrom": 2.168}}, "O": {"Si": {"number": 1.206, "median_distance_angstrom": 1.66}, "Sr": {"number": 1.682, "median_distance_angstrom": 2.615}, "Zr": {"number": 0.664, "median_distance_angstrom": 2.153}}, "Si": {"N": {"number": 1.742, "median_distance_angstrom": 1.703}, "O": {"number": 2.242, "median_distance_angstrom": 1.66}}, "Sr": {"N": {"number": 2.091, "median_distance_angstrom": 2.714}, "O": {"number": 4.87, "median_distance_angstrom": 2.615}}, "Zr": {"N": {"number": 2.302, "median_distance_angstrom": 2.168}, "O": {"number": 3.442, "median_distance_angstrom": 2.153}}}, "spectrum": {"note": "Near and below the gap it includes the defect states that so fast a quench leaves.", "photon_energy_ev": [2.9, 3.4, 3.9, 4.4, 4.9, 5.4, 5.9, 6.4, 6.9], "epsilon_2": [0.0, 0.0, 0.003, 0.169, 0.502, 1.074, 1.595, 1.93, 2.343]}, "notes_on_the_results": {"remarks": ["HSE06's highest filled and lowest empty levels at Γ, which may be a defect's, lie 4.26, 4.09, 4.07, 3.95 eV apart in the cells. It puts the six levels on each side of the gap 0.95 eV further apart, on average, than r²SCAN does.", "Tauc's line is fitted to the cells' mean r²SCAN spectrum of independent electrons, raised by that much, where α is 30,000 to 200,000 cm⁻¹. α first reaches 10,000 cm⁻¹ at 4.30 eV and 100,000 cm⁻¹ at 5.25 eV.", "The cells' own indices are 1.903, 1.917, 1.890, 1.930, and those cells' mean density is 3.959 g/cm³."]}, "run_times": ["melt and quench on the learned potential PET-MAD-S 1.6 (with VASP's single points, to correct its pressure), 6 runs (97 to 98 atoms): 3,590 to 8,486 s each on 4 vCPUs (AMD EPYC, Intel Xeon).", "r²SCAN+rVV10 relaxation in VASP, 6 runs (97 to 98 atoms): 226 to 528 s each on 16 vCPUs (AMD EPYC, Intel Xeon).", "r²SCAN response to a field in VASP, 4 runs (97 to 98 atoms): 1,171 to 3,349 s each on 16 vCPUs (AMD EPYC).", "r²SCAN+rVV10 force constants in VASP, 4 runs (97 to 98 atoms): 349 to 572 s each on 16 vCPUs (AMD EPYC, Intel Xeon).", "r²SCAN+rVV10 elastic constants in VASP, 6 runs (97 to 98 atoms): 576 to 1,194 s each on 16 vCPUs (AMD EPYC, Intel Xeon).", "HSE06 levels in VASP, 4 runs (97 to 98 atoms): 124 to 338 s each on 16 vCPUs (AMD EPYC, Intel Xeon).", "r²SCAN optical spectrum in VASP, 4 runs (97 to 98 atoms): 462 to 1,026 s each on 16 vCPUs (AMD EPYC, Intel Xeon)."]}